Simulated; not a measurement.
{"formula": "Mo2(PO4)3", "space_group": "P1", "property": "orbital make-up of the electronic states", "method": {"name": "r²SCAN+U (U = 2.7 eV on Mo), with Löwdin's projections of the states", "program": "our DFT code", "known_error": "In our tests on eleven compounds of Cr to Ni, VASP's U, which acts on other orbitals than our DFT code's, gave the d states 1 to 9 points more of the valence edge, in one made the lowest empty state another band's, and moved the d states' centre up by up to 0.4 eV and the anion's p down by up to 0.6 in the five where those were compared, while another choice of orbitals often changes a share by 10 to 60% of itself."}, "notes": ["Our DFT code projects the states on free atoms' orbitals, made orthogonal by Löwdin's method, and our own script averages over energy, so counts and shares are approximate.", "A shell's centre is the mean energy of the middle 80% of its filled states, over all its element's atoms, and its marks are the means around their 10% and 90% points. Its count includes its share of the bonds, so a formally empty shell has one too.", "What a shell has below the lowest energy that is counted, as in the 2s bands of N, O and F, is left out, so its count can be short.", "Energies are from the valence-band top, and states are counted down to −12 eV. A shell may have gaps between its marks, so its centre is a mean and needn't be a level. Weight in a distant band can pull a mark far out, and the centre too.", "The U lowers the filled states of the shell that it acts on and raises the empty ones, so these figures depend on its size.", "The shares of the highest filled and the lowest empty state are means over any states that are degenerate with them. Those within 0.3 eV can differ, since a flatter band nearby can outweigh that state.", "The rest of the states lies in shells that aren't named, such as most elements' outer s, or in no orbital, as between the atoms. Most metals' empty p shells aren't projected on, so their neighbours' counts and shares take in part of that weight.", "The remaining notes are on the crystal's structure and ground state.", "The gap in r²SCAN+U may be too narrow, but a U on Mo or W can also open a gap in a crystal that is really a metal.", "r²SCAN+U can choose the wrong magnetic order, or give one to a crystal that really has none."], "caution": "The crystal's structure or ground state is in some doubt; see the notes after the results.", "structure": {"cell": {"a": 8.642, "b": 8.667, "c": 8.885, "alpha": 60.79, "beta": 89.84, "gamma": 59.97}, "sites": [["Mo", "1a", 0, 0, 0], ["Mo", "1a", 0.2064, 0.5708, 0.6446], ["Mo", "1a", 0.4997, 0.9951, 0.5023], ["Mo", "1a", 0.7067, 0.5722, 0.1505], ["P", "1a", 0.1041, 0.5014, 0.3269], ["P", "1a", 0.3198, 0.7801, 0.8282], ["P", "1a", 0.3871, 0.7883, 0.3208], ["P", "1a", 0.6062, 0.0656, 0.8249], ["P", "1a", 0.8201, 0.0717, 0.3267], ["P", "1a", 0.885, 0.5022, 0.82], ["O", "1a", 0.0629, 0.5006, 0.809], ["O", "1a", 0.0647, 0.7152, 0.1586], ["O", "1a", 0.1035, 0.5133, 0.4934], ["O", "1a", 0.129, 0.9249, 0.8412], ["O", "1a", 0.2353, 0.9173, 0.1399], ["O", "1a", 0.2888, 0.3204, 0.3484], ["O", "1a", 0.3024, 0.6294, 0.7975], ["O", "1a", 0.3514, 0.9284, 0.6674], ["O", "1a", 0.342, 0.6522, 0.4769], ["O", "1a", 0.3897, 0.9496, 0.3456], ["O", "1a", 0.4197, 0.2834, 0.7715], ["O", "1a", 0.478, 0.6399, 1.0067], ["O", "1a", 0.5758, 0.6332, 0.3167], ["O", "1a", 0.6026, 0.0382, 0.6691], ["O", "1a", 0.6152, 0.8909, 0.9972], ["O", "1a", 0.6477, 0.0655, 0.3449], ["O", "1a", 0.7226, 0.6749, 0.6447], ["O", "1a", 0.7673, 0.0868, 0.85], ["O", "1a", 0.7983, 0.2564, 0.3231], ["O", "1a", 0.859, 0.0737, 0.1586], ["O", "1a", 0.8385, 0.5092, 0.9817], ["O", "1a", 0.9364, 0.2827, 0.8582], ["O", "1a", 0.9421, 0.4864, 0.2912], ["O", "1a", 0.9923, 0.8607, 0.4997]], "relaxed_in": "r²SCAN+U (U = 2.7 eV on Mo)", "starting_structure": "a calculated one from the Materials Project"}, "values": {"filled_shells": {"Mo 4d": {"electrons_per_atom": 3.6, "centre_eV": -4.74, "lower_mark_eV": -9.0, "upper_mark_eV": -0.4}, "P 3p": {"electrons_per_atom": 1.0, "centre_eV": -6.59, "lower_mark_eV": -8.3, "upper_mark_eV": -3.4}, "O 2p": {"electrons_per_atom": 5.0, "centre_eV": -4.4, "lower_mark_eV": -8.2, "upper_mark_eV": -1.9}}, "shares_within_0.3_eV_of_the_valence_band_top_percent": {"Mo 4d": 49, "O 2p": 46, "P 3p": 2, "the rest": 4}, "shares_within_0.3_eV_of_the_conduction_band_bottom_percent": {"Mo 4d": 62, "O 2p": 30, "P 3p": 3, "the rest": 5}, "shares_of_the_highest_filled_state_percent": {"O 2p": 48, "Mo 4d": 48, "P 3p": 1, "the rest": 3}, "shares_of_the_lowest_empty_state_percent": {"Mo 4d": 64, "O 2p": 26, "P 3p": 4, "the rest": 6}, "other_spins_edge_below_the_valence_band_top_eV": 1.47, "other_spins_edge_above_the_conduction_band_bottom_eV": 0.81, "top_and_bottom_have_opposite_spins": false}, "ground_state": {"method": "r²SCAN+U", "program": "our DFT code", "energy_above_hull_meV_per_atom": 16, "magnetic_order": "ferromagnetic"}, "notes_on_the_results": {"notes": ["The remaining notes are on the crystal's structure and ground state.", "Another structure of this formula, one from the Materials Project in space group P2_1/c, lies 16 meV per atom below the crystal.", "The electrons with a U may settle in several states, and this is the lowest that a search found in this cell."]}, "run_times": {"this_property": ["Our DFT code, r²SCAN+U single point with density of states (34 atoms, 80 k-points, 576-point k-mesh for the density of states, spin-polarised): 12 min on 16 vCPUs (AMD EPYC)."]}}